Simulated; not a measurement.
{"film": "amorphous InGaZnO₄ of low density (5.24 g/cm³)", "defect": "an oxygen vacancy", "method": "Plane-wave PAW DFT in VASP 6.6.1, with the potentials In_d, Ga_d_GW, Zn, O and H, at 450 eV, in a periodic amorphous cell of about 72 metal atoms, made self-consistent at the one k-point (¼, ¼, ¼). Each run begins with a rough one in PBEsol, which in a charged cell gives a BRMIX warning, as it starts from neutral atoms. Every run is a single point at a structure that r²SCAN relaxed in our DFT code, in a cell that a learned potential had quenched. A defect's structure is a minimum from a search about one site. It needn't be the lowest there, nor its charge the stable one. The cell has one defect for about 100 O, and a uniform background cancels any charge. Its O are matched to the perfect film's by the least movement, which also names any vacant site, and a distance from the defect is from the nearest of that site and its H. r²SCAN and LAK are meta-GGAs, and HSE06 is a screened hybrid. A quadrupole coupling, as NMR sees it, is C_Q = eQV_zz/h, where V_zz is the largest principal value in size of the electric field gradient at the nucleus, with the atoms at rest and no spin. η is that tensor's asymmetry, from 0 to 1, and near 1 the sign of C_Q means little. Q is 2.85783 for ²H, −25.58 for ¹⁷O, 772 for ¹¹⁵In, 107 for ⁷¹Ga and 122 for ⁶⁷Zn, in mb (Pyykkö, Mol. Phys. 116, 1328, 2018), the last good to 8%. The cores are frozen, so their polarisation is left out. The atoms described are any H, any hydroxyl's O, the nearest metal to any H on metal and, where electrons are trapped, the nearby metal or pair of metals whose spheres gain most s electrons in r²SCAN. Beside an H, those must also match the metals that hold the electrons in our DFT code. If that leaves no O or no metal, the most changed one is added, which is that within 4 Å whose 1s level the defect moves most, up or down. In, Ga and Zn count as bonded to O within 2.65, 2.35 and 2.5 Å, and to H within 2.45, 2.2 and 2.25, and H to O within 1.3.", "film's_making": "The film is modelled by 8 cubic, periodic and stoichiometric cells of 168 atoms, with no surface and no hydrogen of their own. A learned potential cooled each from a melt, at 10 K/ps from 1,900 to 700 K, in a swollen box that it then released, which left it less dense, with wider voids. r²SCAN relaxed the cells to zero pressure, though a cube keeps a shear stress of about 1 GPa, and aged them: it put a vacancy (neutral, and +2) or a proton at each O, or a hydride beside each metal atom, relaxed, undid that and relaxed again, and kept any form that was over 0.04 eV lower with no O–O or metal–metal bond. A wider search can still find lower ones. A sputtered or ALD film isn't made so, and its structure may differ.", "known_errors": "Against PySCF's r²SCAN with all electrons in 11 small molecules, the gradients at In, Ga and Zn were on average 10 to 12% too small with the usual potentials, and 2 to 4% with semicore ones, which free the next s and p shells. With either they were about 4% too small at O, and 3% too large at H. In four cells of amorphous InGaZnO₄, semicore potentials raised In's by 10%, Ga's by 9% and Zn's by 4%. No value here is corrected for that. In five defects' cells with the usual potentials, a cutoff of 600 eV or four k-points moved an element's in r²SCAN by under 1% on average. No larger cell was tried, and no second code has repeated a film.", "lab_check": "Against seven measured couplings of Zn, Ga and O in crystalline oxides and hydroxides, r²SCAN's median miss was 20%, which misses our bar of 15%, LAK's 20% and HSE06's 18%. r²SCAN's were 20 to 26% too small at three Ga, 43% at the one Zn, and up to 17% too large at three O. With semicore potentials, which we tried afterwards, its median miss was 18%. We found none at In or H, or in a film.", "series": "Quadrupole couplings: oxygen vacancies in amorphous InGaZnO₄ of low density (5.24 g/cm³)", "cell": {"name": "cell 7, site 77", "atoms_with_no_defect": "In24 Ga24 Zn24 O96", "side_Å": 13.43, "film's_density_g/cm³": 5.24}, "charge": "+2", "metals_about_the_vacant_site_in_the_perfect_film": "InGaZn", "atoms_within_4_Å_of_the_defect_or_described_below,_by_their_numbers_in_this_cell,_xyz_in_Å": "the vacant site: 0.00 0.00 0.00; Zn 57: -0.93 -1.70 -1.14; O 119: 0.59 -2.68 -0.90; O 83: -1.46 -0.55 -2.51; O 97: 2.94 -0.27 -0.46; O 103: 1.36 -2.11 1.66; Ga 36: 2.63 -0.85 1.25; O 118: -1.13 2.65 1.07; O 146: 0.75 2.24 -2.03; Zn 63: -0.92 1.26 -2.97; In 6: -0.69 3.22 -0.81; O 157: -2.50 -2.30 -0.12; O 132: 2.07 0.34 2.68; Zn 55: 2.83 1.65 -1.00; Zn 60: -0.71 2.08 2.84; O 126: -2.22 2.35 -1.92; O 94: -0.52 0.37 3.73; Zn 71: 0.61 -3.69 0.72; O 72: 2.76 2.55 0.76; In 18: 0.96 -1.35 3.55; O 147: -3.77 0.68 0.99", "about_this_form": ["This form is a minimum in r²SCAN, but not in HSE06. Relaxing it in HSE06 in our DFT code led to another structure, with a move of 0.5 Å and a formation energy about 0.1 eV lower. All values here, HSE06's included, are at r²SCAN's structure.", "The film doesn't go back once this defect is undone, so its changes include a lasting rearrangement."], "nuclei": [{"nucleus": "¹⁷O of atom 119", "is": "the most changed O within 4 Å", "neighbours_(and_how_many_O_each_metal_has)": "Zn at 1.83 Å (3 O), Zn at 1.86 Å (4 O), Zn at 1.91 Å (4 O)", "from_the_defect_Å": 2.89, "in_the_perfect_film": "Zn at 1.90 Å (4 O), Ga at 1.92 Å (4 O), Zn at 2.02 Å (4 O), Zn at 2.04 Å (4 O)", "moved_from_there_Å": 0.15, "in_the_perfect_film_in_r²SCAN": {"C_Q_MHz": -1.33, "η": 0.11}, "C_Q_MHz": {"r²SCAN": 4.51, "LAK": 4.23, "HSE06": 4.61}, "η": {"r²SCAN": 0.32, "LAK": 0.36, "HSE06": 0.31}}, {"nucleus": "¹¹⁵In of atom 18", "is": "the most changed metal within 4 Å", "neighbours": "O at 2.07, 2.14, 2.16, 2.20, 2.28 and 2.60 Å; nearest metal Ga at 2.88 Å", "from_the_defect_Å": 3.92, "in_the_perfect_film": "O at 2.04, 2.07, 2.14, 2.19 and 2.20 Å; nearest metal In at 3.11 Å", "moved_from_there_Å": 0.41, "in_the_perfect_film_in_r²SCAN": {"C_Q_MHz": -198, "η": 0.96}, "C_Q_MHz": {"r²SCAN": -299, "LAK": -294, "HSE06": -317}, "η": {"r²SCAN": 0.95, "LAK": 0.95, "HSE06": 0.94}}], "other_atoms_within_4_Å": {"columns": "the atom (and its neighbours), its distance from the defect in Å, C_Q in MHz in the perfect film in r²SCAN, the same here in r²SCAN, LAK and HSE06, and η here in r²SCAN", "rows": ["Zn 57 (3 O, was 4 O) 2.25 21.1 54.6 55.3 55.4 0.44", "O 83 (GaZn2) 2.95 4.37 5.29 4.83 5.50 0.28", "O 97 (Ga2Zn) 2.99 5.33 6.32 5.85 6.50 0.32", "O 103 (InGaZn) 3.00 5.83 6.24 5.79 6.43 0.31", "Ga 36 (4 O) 3.04 20.2 23.7 23.7 24.5 0.64", "O 118 (In2Zn, was In3Zn) 3.07 3.28 5.09 4.55 5.37 0.55", "O 146 (In2Zn2) 3.12 -2.28 -3.40 -3.24 -3.59 0.56", "Zn 63 (4 O) 3.35 29.4 21.7 22.0 22.1 0.40", "In 6 (5 O, was 4 O) 3.40 278 244 239 257 0.32", "O 157 (In2Zn2, was In2Zn) 3.40 4.43 2.98 2.71 3.16 0.60", "O 132 (In2GaZn, was In2Zn) 3.40 3.98 5.69 5.30 5.92 0.12", "Zn 55 (4 O) 3.42 -22.2 26.5 27.2 27.4 0.70", "Zn 60 (4 O) 3.59 -19.1 -15.0 -15.1 -15.7 0.90", "O 126 (In2Zn) 3.76 5.17 4.67 4.27 4.93 0.49", "O 94 (In2GaZn, was InGaZn) 3.79 5.33 3.16 2.82 3.32 0.87", "Zn 71 (4 O) 3.81 -19.3 -18.0 -18.2 -18.8 0.96", "O 72 (In2Zn2) 3.83 2.12 2.49 2.40 2.53 0.86", "O 147 (In2Ga) 3.96 5.73 5.18 4.67 5.48 0.53"]}, "run_times": ["r²SCAN ground state, with core levels and field gradients, in VASP, 2 runs (167 to 168 atoms): 525 to 767 s each on 16 vCPUs (AMD EPYC).", "LAK ground state, with core levels and field gradients, in VASP (167 atoms): 939 s on 16 vCPUs (Intel Xeon).", "HSE06 ground state, with core levels and field gradients, in VASP (167 atoms): 4,963 s on 16 vCPUs (AMD EPYC)."]}